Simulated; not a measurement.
{"formula": "InGaO3", "space_group": "P6_3/mmc", "property": "the gap and the moments in HISS, a hybrid with two range separations", "method": {"name": "a middle-range hybrid, starting from the crystal as relaxed in r²SCAN", "program": "dft", "run_in": "HISS", "in_general": "HISS has exact exchange only at middle range (Lucero et al., 2012). Spin–orbit coupling and zero-point motion are left out. Allowing for those, in our tests it usually beat HSE06 in main-group semiconductors above 1.5 eV (tetrahedral ones mostly within 0.3), copper and silver halides, and wide-gap ionic crystals, though there it stays too narrow. Narrower gaps were too wide, and transition-metal oxides' by up to 3 eV. The DFT code gives the levels and the moments, and our own scripts find the band edges among them.", "caveats": ["The authors of HISS fitted its three parameters partly to the band gaps of a small set of solids, and this crystal may have been among them."]}, "notes": ["The DFT code calculated the crystal as relaxed in r²SCAN, with no atom moved, in HISS, which has exact exchange only at middle range, on PBE: at most 36%, where two electrons are 0.8 Å apart, and none where they meet or are far apart."], "values": {"band_gap_by_HISS_in_eV": 4.35, "excess_of_the_least_direct_gap_over_the_band_gap_by_HISS_in_eV": 0.24}, "structure": {"cell": {"a": 3.321, "c": 12.045}, "sites": [["In", "2a", 0, 0, 0], ["Ga", "2c", "1/3", "2/3", 0.25], ["O", "2b", 0, 0, 0.25], ["O", "4f", "1/3", "2/3", 0.0875]], "relaxed_in": "r²SCAN", "starting_structure": "a measured one from the Crystallography Open Database"}, "notes_on_the_results": {"notes": ["Band gap (HISS): 4.35 eV, indirect, from a point near k = (0.25, 0, 0) to Γ. The least direct gap is 4.60 eV, at Γ. r²SCAN's own gap is 2.22 eV, and its least direct gap is 2.46 eV. Here k is in the reciprocal axes of the conventional cell."]}, "run_times": {"this_calculation": ["HISS single point with band energies (10 atoms, 98 k-points, bands at 5 k-points): 92 s on 16 vCPUs (AMD EPYC)."]}}